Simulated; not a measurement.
{"formula": "ZrTaGe2Sb2", "space_group": "P4mm", "property": "optical response and colour of a metal", "method": {"name": "r²SCAN", "program": "dft", "known_error": "In our tests on 21 metals, its reflectance near 633 nm missed the measured one by 4 percentage points in the median, but by 19 to 28 in copper, TiN and AuAl₂, and in an earlier test by 38 in VN."}, "notes": ["The spectrum is that of independent particles, without local fields or spin–orbit coupling. The free electrons' damping isn't calculated, but taken as 0.1 eV. The transitions between bands are smeared by 0.1 eV, and their lifetimes, which would smooth peaks and dips, are left out.", "A reflectance is a flat surface's at normal incidence, and the colour is that of its mirror reflection in daylight. They and ε are means over polarisations. The film is free-standing and has that mean ε, and the sunlight is AM1.5G. The sphere is far smaller than the wavelength, and a value for a range is a mean over photon energy.", "The lowest plasmon is taken as the first energy at which ε₁ rises through zero with an ε₂ under 2, or under 5 if that zero is sharp. The strongest peak of energy loss can lie far higher. Over 8 eV ε₁ often grazes zero, so the plasmon can be many eV wide, and another zero could have counted. Its energy hasn't been tested against measurement."], "values": {"unscreened_plasma_energy_of_free_electrons_eV": 3.23, "least_unscreened_plasma_energy_over_polarisations_eV": 1.64, "polarisation_of_plasmon_and_onset": "across c", "lowest_plasmon_eV": 18.11, "interband_onset_eV": null, "reflectance_percent": {"450 nm": 55, "550 nm": 51, "633 nm": 49, "650 nm": 49}, "permittivity_at_633_nm": {"ε1": 20, "ε2": 19}, "interband_ε2": {"0.5 eV": 26, "0.75 eV": 18, "1 eV": 16, "1.25 eV": 16, "1.5 eV": 12, "2 eV": 20, "3 eV": 23, "5 eV": 19}, "colour_CIELAB": {"L*": 77, "a*": 0, "b*": -3, "C*": 3}, "sunlight_absorbed_by_an_opaque_piece_percent": 51, "daylight_through_a_10_nm_film_percent": 18, "width_of_hyperbolic_range_eV": 0.0, "absorption_of_a_small_sphere_in_water_um2_per_um3": {"400 to 700 nm": 7.3, "700 to 1350 nm": 4.1}, "mean_interband_ε2_from_800_to_2500_nm": 17}, "structure": {"cell": {"a": 3.773, "c": 8.454}, "sites": [["Zr", "1a", 0, 0, 0], ["Ta", "1b", 0.5, 0.5, 0.4945], ["Ge", "2c", 0.5, 0, 0.2556], ["Sb", "1a", 0, 0, 0.6313], ["Sb", "1b", 0.5, 0.5, 0.8529]], "relaxed_in": "r²SCAN", "starting_structure": "a calculated one from the Open Quantum Materials Database"}, "ground_state": {"method": "r²SCAN", "program": "dft", "energy_above_hull_meV_per_atom": 15, "magnetic_order": "none"}, "notes_on_the_results": {"notes": ["The free electrons' plasma energy is 3.23 eV (3.8 across c and 1.6 along c). The plasmon is given for light polarised across c, where the crystal conducts best. That polarisation's ε₁ first rises through zero at 0.83 eV, but with an ε₂ of 18 that is too damped to count as a plasmon. The lowest zero that is sharp, or has little loss, is the plasmon at 18.11 eV.", "Up to 8 eV, the mean ε₂ of the transitions between bands has a local peak of 27 at 2.7 eV. For light polarised across c, the ε₂ of the transitions between bands is already over 1 at 0.3 eV, the lowest energy that is looked at, so no onset is given. A clear window, in which it stays under 1 just above the plasmon, is looked for only where the plasmon lies under 5 eV.", "Between 0.5 and 5 eV, a small sphere of it in water absorbs with its most prominent peak at 1.40 eV, where its cross-section for each volume is 4.7 μm² per μm³ and ε is 11 + 14i for the polarisation that absorbs most. By 5 eV that cross-section has risen further, to 28. The sphere's plasmon needs ε₁ near −3.5 and a small ε₂.", "From 0.3 eV, the lowest energy that is looked at, to 0.82 eV, ε₁ is negative for one polarisation and positive for another, and that is the widest of several such stretches. But to count as hyperbolic it has to be larger in size than ε₂ in both, and no such range is 0.05 eV wide. Within that stretch it comes nearest at 0.66 eV, where ε is −14 + 24i across c and 15 + 26i along c."]}, "run_times": {"this_property": ["r²SCAN single point with independent-particle optics (6 atoms, 486 k-points, 88 bands, k·p interpolation between the k-points): 62 s on 4 vCPUs (AMD EPYC)."]}}